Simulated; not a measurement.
{"material": "amorphous Al₃₆Si₂₈Ti₂₂Y₁₄ oxide", "family": "silicate glasses and oxynitrides", "design": {"base": "Al", "second": "Si", "second_percent": 28, "third": "Y", "third_percent": 14, "fourth": "Ti", "fourth_percent": 22, "nitrogen": 0}, "nominal_atomic_percent": {"Al": 13.09, "O": 63.64, "Si": 10.18, "Ti": 8.0, "Y": 5.09}, "method": "One cell of this glass, which learned potentials quenched from the melt and DFT then relaxed. One cell's values scatter about the glass's. Springs kept the hot anions from pairing. So fast a quench leaves more disorder than a real glass has, and the composition may really crystallise or unmix. VASP then calculated the cells in r²SCAN+rVV10 at one k-point, without spin. A cell counts as relaxed if no force is over 0.15 eV/Å. A learned potential proposes how the ions follow a strain or a field, and directions in which it slides are pinned. That can leave one cell's modulus a fifth too high. The moduli are Voigt's averages, an upper bound. Neighbours are counted within 1.32 times the cation's usual distance to its three nearest anions, and their means are over the cations. The mean bond length averages each kind of bond's median. The formation energy is from the elements' crystals and molecules, whose runs had their own cutoff and k-meshes, with no correction. The electrons' responses are plain r²SCAN's. The spectrum is of independent electrons on a finer mesh, with the empty bands raised by HSE06's shift. Tauc's line is fitted where α is 30,000 to 200,000 per cm, and no gap is given where it ends well below the cells' lowest transitions. The index is at 633 nm, from ε∞ in a finite field, with that spectrum's dispersion.", "check_against_measurements": {"summary": "Against measurements on dense films and bulk glasses of oxides and oxynitrides, this method's mean error, and its root-mean-square error in a change, were: density 1% low and 5% (45 cases); Young's modulus 18% low and 21% (29 cases); index 1% high and 3% (34 cases); dielectric constant κ 3% low and 37% (76 cases); Tauc gap 13% low and 23% (31 cases, and 1 with no value). Over amorphous materials of all sorts, they were 1% high and 2% for 50 bond lengths, and 1% high and 13% for 53 coordination numbers. No formation energy or thermal conductivity was compared.", "properties": {"density": {"bar": "met", "least_change_taken_as_resolved": "12%"}, "Young's modulus": {"bar": "missed, with an error in a change of 21% (23% among films), against a bar of 11% and 64% for predicting no change", "least_change_taken_as_resolved": "26%"}, "refractive index": {"bar": "missed, with an error in a change of 4.1% among films, against a bar of 3.5% and 19% for predicting no change", "least_change_taken_as_resolved": "7%"}, "dielectric constant κ": {"bar": "missed, with an error in a change of 37% (45% among films), against a bar of 15% and 90% for predicting no change", "least_change_taken_as_resolved": "45%"}, "Tauc gap": {"bar": "missed, with an error in a change of 23%, against a bar of 9% and 39% for predicting no change", "least_change_taken_as_resolved": "26%"}, "mean bond length": {"bar": "missed, with an error in a change of 2.7% among films, against a bar of 2% and 22% for predicting no change", "least_change_taken_as_resolved": "4%"}, "mean coordination number": {"bar": "missed, with an error in a change of 13% (15% among films), against a bar of 10% and 69% for predicting no change", "least_change_taken_as_resolved": "17%"}}}, "atoms_in_the_cell": {"Al": 13, "O": 63, "Si": 10, "Ti": 8, "Y": 5}, "density_g_per_cm3": 3.473, "youngs_modulus_gpa": 114.612, "mean_coordination": 5.0, "mean_bond_length_angstrom": 1.908, "formation_energy_ev_per_atom": -3.244, "static_dielectric_constant": 11.799, "refractive_index": 1.845, "tauc_gap_ev": 4.217, "bulk_modulus_gpa": 92.399, "shear_modulus_gpa": 44.311, "electronic_dielectric_constant": 3.303, "hse06_gap_between_levels_at_gamma_ev": 3.949, "failures": [], "structure_from_the_learned_potential": {"cubic_cell_side_angstrom": 10.551, "positions_angstrom": {"Al": [[5.379, 8.775, 2.372], [10.164, 4.871, 10.304], [8.459, 3.137, 8.336], [3.228, 0.849, 7.859], [9.402, 5.768, 3.979], [1.623, 7.119, 5.051], [9.78, 8.583, 3.646], [4.317, 5.392, 5.549], [2.774, 3.385, 7.292], [6.065, 8.149, 7.632], [4.368, 8.524, 4.878], [6.858, 7.175, 4.201], [8.354, 9.645, 5.861]], "O": [[10.175, 4.349, 3.445], [6.931, 8.766, 1.241], [3.628, 4.682, 1.737], [2.623, 2.296, 8.77], [7.088, 9.605, 7.064], [5.859, 6.496, 2.644], [0.32, 6.234, 0.722], [2.369, 6.678, 2.02], [4.165, 4.494, 7.024], [1.292, 4.269, 7.347], [4.74, 10.358, 1.782], [2.851, 5.898, 4.62], [0.581, 8.858, 8.607], [8.336, 6.552, 2.738], [6.095, 8.819, 4.001], [7.345, 6.952, 7.331], [7.036, 3.911, 2.685], [1.357, 6.79, 6.786], [4.804, 8.989, 6.639], [1.222, 4.058, 0.091], [2.906, 1.964, 6.288], [2.268, 10.476, 2.485], [9.236, 9.519, 2.219], [9.905, 3.43, 9.211], [8.424, 0.013, 10.424], [6.278, 8.926, 9.277], [7.788, 5.73, 5.007], [3.357, 10.073, 9.114], [9.016, 8.035, 10.498], [7.587, 4.488, 7.588], [9.215, 2.392, 4.757], [8.134, 1.881, 7.15], [6.641, 2.925, 5.179], [4.291, 10.492, 4.797], [6.661, 6.485, 10.445], [10.385, 6.018, 8.872], [4.769, 7.062, 8.274], [4.865, 4.521, 4.143], [0.129, 1.041, 8.571], [4.135, 2.218, 0.775], [8.427, 8.301, 4.762], [5.959, 4.122, 0.465], [9.151, 2.31, 2.003], [5.279, 6.855, 5.285], [3.735, 4.618, 9.848], [6.603, 1.466, 1.284], [0.11, 7.058, 4.112], [0.32, 9.874, 3.993], [7.42, 0.483, 5.113], [5.086, 2.114, 3.236], [2.268, 7.237, 9.909], [9.697, 5.533, 6.425], [3.917, 8.081, 3.182], [2.616, 8.504, 5.375], [7.452, 2.531, 9.621], [0.782, 9.11, 0.826], [5.1, 0.963, 7.511], [8.564, 4.656, 0.63], [0.945, 1.256, 0.57], [9.824, 10.037, 6.626], [0.753, 1.826, 3.347], [1.874, 10.366, 7.051], [4.678, 8.014, 0.745]], "Si": [[0.451, 5.612, 7.435], [9.992, 2.765, 3.352], [0.378, 10.235, 7.761], [8.485, 9.295, 0.81], [5.084, 1.361, 1.807], [6.09, 7.986, 10.55], [5.925, 3.387, 3.79], [7.908, 1.976, 5.54], [8.085, 5.728, 6.636], [4.356, 3.826, 0.575]], "Ti": [[0.267, 7.815, 10.204], [7.727, 2.84, 0.941], [0.591, 0.187, 2.146], [3.827, 6.196, 2.969], [5.589, 0.074, 6.008], [2.191, 5.716, 0.487], [7.21, 5.61, 1.587], [0.954, 2.308, 9.717]], "Y": [[2.948, 9.396, 0.586], [2.1, 0.407, 4.81], [5.582, 5.194, 8.762], [7.048, 0.473, 8.883], [2.834, 8.264, 7.851]]}}, "structure_relaxed_by_dft": {"cubic_cell_side_angstrom": 10.565, "positions_angstrom": {"Al": [[5.393, 8.802, 2.372], [10.177, 4.877, 10.325], [8.46, 3.149, 8.349], [3.218, 0.848, 7.885], [9.409, 5.784, 3.985], [1.626, 7.129, 5.055], [9.794, 8.595, 3.656], [4.307, 5.394, 5.543], [2.762, 3.384, 7.3], [6.078, 8.173, 7.654], [4.388, 8.529, 4.887], [6.869, 7.172, 4.191], [8.358, 9.657, 5.881]], "O": [[10.185, 4.355, 3.463], [6.942, 8.772, 1.239], [3.618, 4.686, 1.761], [2.624, 2.306, 8.789], [7.091, 9.634, 7.084], [5.857, 6.49, 2.639], [0.331, 6.242, 0.725], [2.404, 6.732, 1.974], [4.145, 4.508, 7.028], [1.272, 4.257, 7.352], [4.75, 10.375, 1.784], [2.845, 5.905, 4.599], [0.571, 8.867, 8.615], [8.327, 6.569, 2.759], [6.113, 8.816, 3.998], [7.357, 6.986, 7.328], [7.06, 3.915, 2.688], [1.365, 6.79, 6.79], [4.82, 9.001, 6.65], [1.224, 4.064, 0.084], [2.905, 1.957, 6.303], [2.291, 10.5, 2.481], [9.25, 9.515, 2.224], [9.899, 3.426, 9.252], [8.443, 0.012, 10.442], [6.288, 8.946, 9.297], [7.793, 5.739, 5.015], [3.348, 10.084, 9.141], [9.031, 8.034, 10.519], [7.599, 4.513, 7.608], [9.246, 2.37, 4.761], [8.147, 1.893, 7.163], [6.68, 2.938, 5.182], [4.312, 10.492, 4.81], [6.662, 6.486, 10.452], [10.404, 6.019, 8.887], [4.785, 7.081, 8.301], [4.888, 4.522, 4.155], [0.137, 1.043, 8.58], [4.14, 2.231, 0.792], [8.446, 8.316, 4.779], [5.968, 4.131, 0.491], [9.154, 2.323, 2.009], [5.269, 6.858, 5.281], [3.744, 4.638, 9.88], [6.615, 1.468, 1.26], [0.11, 7.071, 4.119], [0.342, 9.879, 3.982], [7.429, 0.481, 5.129], [5.121, 2.11, 3.242], [2.265, 7.24, 9.9], [9.705, 5.554, 6.434], [3.927, 8.104, 3.184], [2.634, 8.506, 5.385], [7.433, 2.553, 9.621], [0.791, 9.12, 0.818], [5.091, 0.964, 7.534], [8.577, 4.673, 0.64], [0.923, 1.269, 0.577], [9.835, 10.05, 6.63], [0.757, 1.825, 3.338], [1.882, 10.371, 7.065], [4.692, 8.022, 0.754]], "Si": [[0.45, 5.617, 7.442], [10.009, 2.768, 3.356], [0.379, 10.247, 7.767], [8.497, 9.3, 0.813], [5.1, 1.363, 1.807], [6.098, 7.99, 10.56], [5.953, 3.394, 3.796], [7.933, 1.974, 5.55], [8.092, 5.749, 6.646], [4.36, 3.841, 0.597]], "Ti": [[0.268, 7.829, 10.212], [7.741, 2.849, 0.936], [0.608, 0.179, 2.156], [3.836, 6.223, 2.956], [5.592, 0.083, 6.035], [2.195, 5.721, 0.469], [7.212, 5.617, 1.579], [0.943, 2.313, 9.733]], "Y": [[2.958, 9.387, 0.601], [2.12, 0.407, 4.814], [5.577, 5.199, 8.764], [7.052, 0.482, 8.922], [2.837, 8.271, 7.857]]}}, "run_times": ["melt and quench on the learned potential PET-MAD-S 1.6 (with VASP's single points, to correct its pressure), 6 runs (99 atoms): 7,253 to 11,744 s each on 4 vCPUs (AMD EPYC).", "r²SCAN+rVV10 relaxation in VASP, 6 runs (99 atoms): 243 to 1,991 s each on 16 vCPUs (AMD EPYC, Intel Xeon).", "r²SCAN response to a field in VASP, 4 runs (99 atoms): 758 to 2,874 s each on 16 vCPUs (AMD EPYC, Intel Xeon).", "r²SCAN+rVV10 force constants in VASP, 4 runs (99 atoms): 534 to 2,534 s each on 16 vCPUs (AMD EPYC).", "r²SCAN+rVV10 elastic constants in VASP, 6 runs (99 atoms): 659 to 1,482 s each on 16 vCPUs (AMD EPYC, Intel Xeon).", "HSE06 levels in VASP, 4 runs (99 atoms): 120 to 239 s each on 16 vCPUs (AMD EPYC, Intel Xeon).", "r²SCAN optical spectrum in VASP, 4 runs (99 atoms): 450 to 830 s each on 16 vCPUs (AMD EPYC, Intel Xeon)."]}